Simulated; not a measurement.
{"formula": "MgNiCo5O12", "space_group": "P1", "property": "band gap", "method": {"name": "HSE06, without phonons or spin–orbit coupling", "program": "dft", "known_error": "In our tests on 44 magnetic insulators of 3d metals, HSE06 missed the measured gap, mostly an edge of absorption, by 0.7 eV on average, and was usually too wide."}, "notes": ["If this gap lies between the filled and the empty d levels of Ni, HSE06 may overstate it, since in pyrite it sets such levels over 1 eV farther apart than GW does (Zhang and Jiang, 2021, Front. Chem. 9, 747972).", "The remaining notes are on the crystal's structure and ground state.", "r²SCAN+U+rVV10 can choose the wrong magnetic order, or give one to a crystal that really has none.", "With a U, an order of the d orbitals can distort a crystal far more than it really does."], "caution": "The crystal's structure or ground state is in some doubt; see the notes after the results.", "values": {"band_gap_eV": 2.48, "gap_type": null, "least_direct_gap_eV": null, "sizes_of_the_largest_moments_within_atomic_spheres_μB": {"Co": 1.03}}, "structure": {"cell": {"a": 4.819, "b": 4.824, "c": 9.338, "alpha": 85.04, "beta": 80.08, "gamma": 60.05}, "sites": [["Mg", "1a", 0, 0, 0], ["Ni", "1a", 0.5764, 0.003, 0.2605], ["Co", "1a", 0.0924, 0.001, 0.7185], ["Co", "1a", 0.2452, 0.6684, 0.2618], ["Co", "1a", 0.4188, 0.3349, 0.7382], ["Co", "1a", 0.7535, 0.6678, 0.7365], ["Co", "1a", 0.9096, 0.3388, 0.2649], ["O", "1a", 0.0484, 0.3198, 0.8419], ["O", "1a", 0.119, 0.6593, 0.6313], ["O", "1a", 0.2117, 0.3322, 0.3627], ["O", "1a", 0.2709, 0.0078, 0.1528], ["O", "1a", 0.3699, 0.6847, 0.842], ["O", "1a", 0.4642, 0.9987, 0.6328], ["O", "1a", 0.547, 0.6714, 0.3627], ["O", "1a", 0.6261, 0.3247, 0.152], ["O", "1a", 0.7356, 0.9981, 0.8423], ["O", "1a", 0.7798, 0.3465, 0.6322], ["O", "1a", 0.8717, 0.006, 0.3628], ["O", "1a", 0.9435, 0.6799, 0.1522]], "relaxed_in": "r²SCAN+U+rVV10 (U = 2.4 eV on Ni and 2.3 eV on Co)", "starting_structure": "a calculated one from the Materials Project"}, "ground_state": {"method": "r²SCAN+U+rVV10", "program": "dft", "energy_above_hull_meV_per_atom": 139, "band_gap_eV": 1.44, "magnetic_order": "antiferromagnetic"}, "notes_on_the_results": {"notes": ["Whether the gap is direct is left open, since the calculated cell, of 38 atoms, is nearly 6 copies of a smaller one, whose bands it folds together.", "The remaining notes are on the crystal's structure and ground state.", "The crystal's structure is within 0.1 Å of space group Cm.", "The crystal's relaxation began in space group Cm with 19 atoms in the primitive cell, and didn't keep that symmetry."]}, "run_times": {"this_property": ["HSE06 single point with band energies (38 atoms, 20 k-points, bands at 8 k-points, spin-polarised): 4.3 min on 16 vCPUs (AMD EPYC)."]}}